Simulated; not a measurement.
{"formula": "Li2SbSe3", "space_group": "C2/m", "property": "plasma frequency and Fermi velocity", "method": {"name": "r²SCAN", "program": "The DFT code and BoltzTraP2 26.3.1", "known_error": "In our tests on 28 metals, its plasma frequencies missed the measured ones by 13% in the median and were mostly too high, most of all in the magnets Fe and FeSn, at 1.7 and 2.6 times the measured."}, "notes": ["BoltzTraP2 interpolated the bands from 251 irreducible k-points. The sums over the Fermi surface are at 300 K, without spin–orbit coupling. The plasma frequency is Drude's, unscreened. All electrons are taken to have one mean free path λ, which isn't calculated. Correlations that make electrons heavier are left out."], "values": {"plasma_frequency_eV": 2.33, "rms_fermi_velocity_1e5_m_per_s": 3.97, "resistivity_times_mean_free_path_1e-16_ohm_m2": 37.3, "lowest_plasma_frequency_eV": 2.08, "highest_plasma_frequency_eV": 2.53, "resistivity_times_mean_free_path_along_best_axis_1e-16_ohm_m2": 31.3, "resistivity_times_mean_free_path_along_worst_axis_1e-16_ohm_m2": 46.1}, "structure": {"cell": {"a": 6.754, "b": 11.72, "c": 6.865, "beta": 109.16}, "sites": [["Li", "2a", 0, 0, 0], ["Li", "2d", 0, 0.5, 0.5], ["Li", "4g", 0, 0.3137, 0], ["Sb", "4h", 0, 0.1651, 0.5], ["Se", "4i", 0.2446, 0, 0.7578], ["Se", "8j", 0.2482, 0.3326, 0.7461]], "relaxed_in": "r²SCAN", "starting_structure": "a calculated one from the Alexandria database"}, "ground_state": {"method": "r²SCAN", "program": "dft", "energy_above_hull_meV_per_atom": 33, "magnetic_order": "none"}, "notes_on_the_results": {"notes": ["The plasma frequency is 2.53 eV at 9° from a, 2.35 along b and 2.08 at 9° from the normal to the ab plane, with a root mean square of 2.33. On their own k-mesh, these sums have 0.28 states per eV and atom at the Fermi level.", "The resistivity times λ is 31.3 × 10⁻¹⁶ Ω m² at 8° from a, 37.4 along b and 46.1 at 8° from the normal to the ab plane, with a harmonic mean of 37.3."]}, "run_times": {"this_property": ["r²SCAN single point with band energies, 3 runs (12 atoms, 192 k-points): from 19 s (bands at 94 k-points) to 39 s (bands at 320 k-points) on 16 vCPUs (Intel Xeon), summing to 85 s.", "BoltzTraP2, band interpolation and Boltzmann transport, 2 runs (12 atoms, 2 bands): 2 s (94 irreducible k-points) and 2 s (251 irreducible k-points) on 4 vCPUs (AMD EPYC).", "Together these used 23 vCPU-minutes."]}}